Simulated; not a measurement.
{"formula": "Li2PbCeSe4", "space_group": "P2/m", "property": "Bader charges", "method": {"name": "r²SCAN, with Bader's analysis of the density", "program": "our DFT code", "known_error": "In our tests on over 100 crystals, our DFT code's and VASP's mean charges of an element differed by 0.01 e in the median, and by about 0.3 e at most, in perchlorates, where our DFT code's match a calculation with all the electrons."}, "notes": ["Sites are numbered by element in the order of the structure's list, and are given only where an element's atoms differ by 0.05 e or more.", "A Bader charge is not an oxidation state: in a salt it's usually smaller, and in an alloy it also counts how the atoms share the space.", "Our own script averages the atoms' charges, and gives any maximum of the density on a bond between two like atoms of a non-metal or metalloid to those atoms.", "The values leave out spin–orbit coupling.", "The remaining notes are on the crystal's structure and ground state.", "r²SCAN leaves the 4f electron of trivalent Ce at the Fermi level, which can make an insulator a metal. A partly filled 4f shell has several states in r²SCAN, and a calculation can end in one that is up to 0.1 eV per atom above the lowest.", "The ground state's two gaps alone don't show whether spin–orbit coupling has inverted the bands.", "Without spin–orbit coupling, the gap in r²SCAN of a compound of Pb, Bi or Po can be far wider than the real one, as it is in PbTe and Bi₂Te₃.", "With spin–orbit coupling a gap in r²SCAN is usually too narrow, unless the bands are inverted, so it needn't be nearer the real one than the gap without."], "caution": "The crystal's structure or ground state is in some doubt; see the notes after the results.", "values": {"mean_charges_e": {"Li": 0.91, "Pb": 0.95, "Ce": 1.85, "Se": -1.15}, "charges_of_unlike_sites_e": {"Se1": -1.12, "Se2": -1.18}, "mean_basin_volumes_Å3": {"Li": 4.3, "Pb": 24.6, "Ce": 19.7, "Se": 36.5}}, "structure": {"cell": {"a": 6.895, "b": 4.188, "c": 7.345, "beta": 110.41}, "sites": [["Li", "1a", 0, 0, 0], ["Li", "1f", 0, 0.5, 0.5], ["Pb", "1e", 0.5, 0.5, 0], ["Ce", "1g", 0.5, 0, 0.5], ["Se", "2m", 0.2414, 0, 0.7249], ["Se", "2n", 0.2437, 0.5, 0.2601]], "relaxed_in": "r²SCAN", "starting_structure": "a calculated one from the Alexandria database"}, "ground_state": {"method": "r²SCAN", "program": "our DFT code", "energy_above_hull_meV_per_atom": 50, "magnetic_order": "none"}, "notes_on_the_results": {"notes": ["The remaining notes are on the crystal's structure and ground state.", "Its Ce comes out tetravalent, with no moment, which is doubtful in a compound without N, O, F or Cl: in our tests Ce was trivalent in all 30 such compounds that had a gap and a measured structure, though most of their formulas ask for that. So the real crystal, if it exists, may have moments on Ce, and then a narrower gap or none, whatever the method's usual error."]}, "run_times": {"this_property": ["Our DFT code, r²SCAN single point with Bader charges (8 atoms, 200 k-points): 61 s on 4 vCPUs (Intel Xeon)."]}}